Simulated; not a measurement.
{"formula": "PbBi4Te7", "space_group": "P-3m1", "property": "lattice thermal conductivity", "of": {"temperature_K": 600}, "method": {"name": "the phonons' Boltzmann equation with three-phonon, four-phonon and isotope scattering, and wave-like tunnelling between branches, on forces from r²SCAN+rVV10", "program": "The DFT code, phono3py 4.13 and FourPhonon 1.3, with our own scripts for the force constants", "known_error": "In our tests near 300 K, some in PBEsol, crystals that were too anharmonic for this method or had imaginary modes came out at 0.3 to 4 times the measured value."}, "notes": ["The crystal is taken as perfectly ordered, and any mixing of its elements on one kind of site, as in a solid solution, would usually lower the conductivity, and greatly if their masses differ widely.", "An element's sites are numbered in the order in which the structure lists them.", "Wavevectors q are in the reciprocal axes of the conventional cell.", "The vibrations are calculated without spin–orbit coupling, which can shift them with such heavy atoms.", "The remaining notes are on the crystal's structure and ground state.", "The ground state's two gaps alone don't show whether spin–orbit coupling has inverted the bands.", "Without spin–orbit coupling, the gap in r²SCAN+rVV10 of a compound of Pb, Bi or Po can be far wider than the real one, as it is in PbTe and Bi₂Te₃.", "With spin–orbit coupling a gap in r²SCAN+rVV10 is usually too narrow, unless the bands are inverted, so it needn't be nearer the real one than the gap without."], "caution": "Some of these results are doubtful; see the notes after them.", "values": {"conductivity_W_per_m_K": null}, "structure": {"cell": {"a": 4.423, "c": 24.685}, "sites": [["Pb", "1a", 0, 0, 0], ["Bi", "2d", "1/3", "2/3", 0.1616], ["Bi", "2d", "1/3", "2/3", 0.4179], ["Te", "1b", 0, 0, 0.5], ["Te", "2c", 0, 0, 0.2299], ["Te", "2d", "1/3", "2/3", 0.651], ["Te", "2d", "1/3", "2/3", 0.9207]], "relaxed_in": "r²SCAN+rVV10", "starting_structure": "a calculated one from the Materials Project"}, "ground_state": {"method": "r²SCAN+rVV10", "program": "dft", "energy_above_hull_meV_per_atom": 1, "magnetic_order": "none"}, "notes_on_the_results": {"notes": ["The conductivity isn't settled, since in displacements as large as thermal motion's at 600 K the cubic forces are 30.6% of the harmonic ones, and we trust force constants of the lattice at rest only up to 30%. Its phonons' widths are on average 5.6% of their frequencies. The fitted force constants give no imaginary phonon.", "Much of the heat would pass by tunnelling between modes, which this method overestimates in a crystal of weakly bound layers, chains or molecules. The solution itself came to 0.66 W/(m K), as a mean over directions. That and the figures below may be far off, and count as no values. In our tests, crystals that were too anharmonic mostly came out at 0.4 to 0.9 times their measured conductivities, but CuI at 4 times. The force constants were fitted to the forces in 90 randomly displaced supercells, with Born charges found by perturbation theory with r²SCAN.", "By direction, the solution came to 0.83 W/(m K) in the plane of a and b, and 0.33 along c. The lowest isn't settled, since much of it is tunnelling between modes, which this method overestimates across weakly bound layers or chains.", "The heat capacity is 1.18 MJ/(m³ K). In displacements as large as classical thermal motion's, the cubic forces are 31% of the harmonic ones. The strongest bonds set that figure, which says little of a loosely held atom. Over all the modes, most of which carry little heat, the phonons' widths are on average 5.6% of their frequencies, and would be 3.7% without four-phonon scattering. Four-phonon collisions make 15% of the scattering of those that carry the heat.", "Half of the heat is carried by phonons below 24 cm⁻¹, and nine tenths below 81, in a spectrum that reaches 144. Half is carried by free paths of over 10 nm, in modes that hold 1.7% of the heat capacity. Half is carried by phonons that are faster than 1.1 km/s, and half by those that live longer than 8.3 ps. These medians follow whichever modes still carry the heat, so more scattering can raise them.", "By frequency, in steps of 20 cm⁻¹ from zero, the shares of the heat are 40, 35, 12, 3, 4 and 4%, with 3% above 120. By branch, counted from the lowest at each wavevector, the first 6 carry 22, 17, 11, 9, 11 and 7%, and the other 30 together 25%.", "These are the 8 modes with the largest shares of the heat on this mesh of 675 wavevectors, each with its number of equivalent wavevectors, its frequency, speed and lifetime, and their joint share: branch 5 at q = (0, 1/15, 1/3), ×6, 18 cm⁻¹, 2.2 km/s, 28 ps, 3.8%; branch 2 at q = (1/15, 0, 0), ×6, 10 cm⁻¹, 1.8 km/s, 29 ps, 3.5%; branch 2 at q = (1/15, 0, 1/3), ×6, 9 cm⁻¹, 1.2 km/s, 83 ps, 3.5%; branch 3 at q = (0, 0, 1/3), ×2, 10 cm⁻¹, 2.0 km/s, 74 ps, 3.0%; branch 1 at q = (1/15, 0, 1/3), ×6, 8 cm⁻¹, 1.1 km/s, 88 ps, 2.9%; branch 1 at q = (1/15, 0, 0), ×6, 10 cm⁻¹, 1.8 km/s, 25 ps, 2.7%; branch 1 at q = (1/15, 1/15, 1/3), ×12, 14 cm⁻¹, 1.5 km/s, 20 ps, 2.0%; branch 5 at q = (1/15, 0, 0), ×6, 17 cm⁻¹, 1.9 km/s, 16 ps, 1.9%. The modes nearest Γ also stand for the longer waves that the mesh misses, so their shares, and those of the lowest frequencies, depend on the mesh.", "It would be 15% higher without four-phonon scattering, the same with one isotope of each element, and 1% lower by relaxation times, which treat every collision as resisting the flow. Tunnelling between modes gives 26% of it, or 0.17 W/(m K), which is left out of the shares of the heat above. Our own correction for the longest sound waves, which phono3py's mesh samples poorly, gives 8% of the conductivity. In grains of 100 nm, whose walls scatter every phonon, it is 0.57 W/(m K), or 86% as much. That includes 0.17 W/(m K) of tunnelling, which was calculated again with the walls' scattering added to the modes' widths. Of the heat in those grains, tunnelling aside, half is carried below 28 cm⁻¹ and nine tenths below 88, and the lowest three branches carry 44%. Tunnelling isn't calculated again for the mean values without four-phonon scattering and with one isotope of each element, but is held at 0.17 W/(m K).", "By the fitted force constants, the lowest optical mode at Γ is 14 cm⁻¹, moving the atoms mostly perpendicular to c, with 54% of its kinetic energy on Bi (36% on Bi2 and 17% on Bi1) and 37% on Te (15% on Te3); and the lowest mode of the waves that double the cell, at A, is 10 cm⁻¹, moving the atoms mostly perpendicular to c, with 40% of its kinetic energy on Te (20% on Te4 and 20% on Te2), 39% on Bi (39% on Bi1) and 20% on Pb. Under 40 cm⁻¹ the fit can be off by tens of cm⁻¹, and can hide a weak instability. A mode can be low because its atoms are heavy, so these shares needn't show which atom is held most loosely.", "At 600 K its phonons are strongly damped. Heat then also shifts their frequencies, which is left out, and can change the value by a third or more.", "A separate calculation of its harmonic spectrum, by frozen waves, found no imaginary mode at its own wavevectors."]}, "run_times": {"this_property": ["Drawing of randomly displaced supercells: 2 s on 4 vCPUs (AMD EPYC).", "r²SCAN+rVV10 single point, 94 runs: from 9 s (36 atoms, 8 k-points) to 44 s (60 atoms, 12 k-points) on 16 vCPUs (AMD EPYC), summing to 33 min.", "r²SCAN DFPT permittivity and Born charges with their ground state (12 atoms, 144 k-points, 288-point k-mesh for the density and further k-points of its own for the field's response): 2.4 min on 16 vCPUs (AMD EPYC).", "phono3py and FourPhonon, phonon Boltzmann transport with three-phonon scattering and randomly sampled four-phonon processes, after a fit of force constants to given forces (12 atoms, 675 three-phonon q-points): 4.0 min on 16 vCPUs (AMD EPYC).", "Together these used 10 vCPU-hours."]}}